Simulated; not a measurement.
{"formula": "Mg2AgAu3", "space_group": "P4/mmm", "property": "orbital make-up of the electronic states", "method": {"name": "r²SCAN, with Löwdin's projections of the states", "program": "our DFT code", "known_error": "In our tests on 61 crystals, our DFT code and VASP agreed within 0.05 eV on a centre and 1 point on a share nine times in ten, but another choice of orbitals often changes a share by 10 to 60% of itself, and typically moves a centre by 0.1 eV, or by 0.3 for an early metal's d and 0.7 for a metal's p."}, "notes": ["Our DFT code projects the states on free atoms' orbitals, made orthogonal by Löwdin's method, and our own script averages over energy, so counts and shares are approximate.", "A shell's centre is the mean energy of the middle 80% of its filled states, over all its element's atoms, and its marks are the means around their 10% and 90% points. Its count includes its share of the bonds, so a formally empty shell has one too.", "Energies are from the Fermi level, and states are counted down to −12 eV. A shell may have gaps between its marks, so its centre is a mean and needn't be a level. Weight in a distant band can pull a mark far out, and the centre too.", "Densities of states are of both spins, and are converged to about 5%, except beside narrow peaks and in dips. Those at the Fermi level are averaged over about 0.1 eV, so beside a steep edge they take in its tail.", "These states are calculated without spin–orbit coupling, which would split Au 5d."], "caution": "Some of these results are doubtful; see the notes after them.", "values": {"filled_shells": {"Ag 4d": {"electrons_per_atom": 9.9, "centre_eV": -4.63, "lower_mark_eV": -6.2, "upper_mark_eV": -3.2}, "Au 5d": {"electrons_per_atom": 9.8, "centre_eV": -4.79, "lower_mark_eV": -6.1, "upper_mark_eV": -3.3}}, "states_at_the_fermi_level_per_eV_per_atom": 0.27, "mean_states_per_eV_per_atom_in_ranges_from_the_fermi_level": {"−1.5 to 0 eV": 0.27, "−0.3 to 0 eV": 0.27, "0 to 0.3 eV": 0.27, "0 to 1.5 eV": 0.25}, "shares_at_the_fermi_level_percent": {"Au 5d": 9, "Ag 4d": 2, "the rest": 88}, "states_at_the_fermi_level_per_eV_per_atom_of_its_element": {"Ag 4d": 0.037, "Au 5d": 0.05}}, "structure": {"cell": {"a": 3.313, "c": 9.542}, "sites": [["Mg", "2g", 0, 0, 0.3304], ["Ag", "1a", 0, 0, 0], ["Au", "1d", 0.5, 0.5, 0.5], ["Au", "2h", 0.5, 0.5, 0.1736]], "relaxed_in": "r²SCAN", "starting_structure": "a calculated one from the Alexandria database"}, "ground_state": {"method": "r²SCAN", "program": "our DFT code", "energy_above_hull_meV_per_atom": 9, "magnetic_order": "none"}, "notes_on_the_results": {"notes": ["Within 1.5 eV of the Fermi level the density of states, per eV and atom and averaged over about 0.1 eV, is highest (0.29) at −0.45 eV. Within 1.5 eV of the Fermi level it is lowest (0.23) at +0.65 eV.", "The rest of the states lies in shells that aren't named, such as most elements' outer s, or in no orbital, as between the atoms. At the Fermi level it is so large that the named shells are a poor description. Most metals' empty p shells aren't projected on, so their neighbours' counts and shares take in part of that weight."]}, "run_times": {"this_property": ["Our DFT code, r²SCAN single point with density of states (6 atoms, 484 k-points, 2,800-point k-mesh for the density of states): 28 s on 4 vCPUs (AMD EPYC)."]}}